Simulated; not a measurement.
{"formula": "Ca2FeMoO6", "space_group": "C2/m", "property": "phonon spectrum", "method": {"name": "harmonic phonons by finite displacements in r²SCAN+U", "program": "Our DFT code for the forces and phonopy 4.13 for the dynamical matrices, with our own scripts for the force constants, their interpolation and the sums", "known_error": "In our tests of r²SCAN, 11 of 136 crystals with a measured structure had an imaginary mode, and in 7 crystals whose lowest mode was at 20i to 73i cm⁻¹, VASP's lay within 9 cm⁻¹ of it. Those tests had phonopy's usual interpolation, and not this one, which hasn't been tested against measurement. It's least sure for the softest sound waves, which it can make too stiff or too soft, above all in layers, chains or molecules."}, "notes": ["The force constants are from frozen waves at 6 distinct wavevectors, on a superlattice that is at least 10 Å across.", "The LO–TO splitting is from Born charges and ε∞ found by perturbation theory in our DFT code with PBEsol+U, on the crystal as relaxed in PBEsol+U, with a U of 3.5 eV on Fe and 4.38 eV on Mo, so the longitudinal modes and the highest frequency are less sure than the rest.", "The zone's boundary is listed only where a wave doubles the cell.", "A negative frequency is an imaginary one.", "Wavevectors q are in the reciprocal axes of the conventional cell.", "The remaining notes are on the crystal's structure and ground state.", "In our tests on oxides, the gap in r²SCAN with a U missed measured ones by 0.5 eV on average, and was about as often too wide as too narrow.", "r²SCAN+U can choose the wrong magnetic order, or give one to a crystal that really has none."], "caution": "Some of these results are doubtful; see the notes after them.", "values": {"has_imaginary_modes": true, "most_imaginary_frequency_cm-1": -123, "most_imaginary_at": "q = (1, 0, 0)", "highest_frequency_cm-1": 763, "optical_frequencies_at_gamma_cm-1": [72, 98, 123, 178, 186, 202, 205, 222, 225, 232, 252, 264, 274, 307, 327, 331, 361, 377, 420, 446, 466, 536, 558, 579, 585, 622, 757], "frequencies_at_zone_boundary_cm-1": {"q = (1, 0, 0)": [-123, 75, 75, 128, 131, 140, 141, 146, 181, 201, 210, 214, 238, 286, 288, 299, 321, 353, 359, 401, 426, 436, 456, 487, 576, 583, 591, 641, 675, 750], "q = (1, 0, 1/2)": [-39, 64, 100, 118, 121, 131, 132, 164, 201, 228, 230, 236, 240, 250, 261, 304, 309, 319, 333, 356, 399, 452, 477, 484, 539, 558, 575, 610, 716, 761], "q = (0, 0, 1/2)": [-29, 96, 102, 116, 116, 138, 167, 168, 199, 199, 215, 234, 235, 251, 261, 262, 308, 342, 348, 372, 398, 433, 455, 501, 542, 550, 599, 607, 704, 758], "q = (1/2, 1/2, 0)": [38, 75, 91, 124, 131, 145, 178, 189, 201, 221, 231, 234, 255, 257, 266, 280, 304, 321, 353, 389, 408, 431, 445, 469, 523, 568, 575, 630, 713, 755], "q = (1/2, 1/2, 1/2)": [78, 86, 110, 115, 139, 146, 154, 169, 172, 202, 216, 230, 246, 253, 271, 288, 300, 346, 380, 395, 411, 414, 456, 471, 549, 565, 596, 628, 677, 746]}, "dispersion_cm-1": {"(ζ, 0, 0)": {"ζ = 0": [0, 0, 0, 72, 98, 123, 181, 202, 205, 222, 225, 232, 252, 263, 274, 282, 307, 331, 359, 377, 420, 430, 446, 466, 536, 579, 585, 613, 727, 757], "ζ = 1/2*": [-97, 65, 83, 106, 137, 157, 165, 174, 177, 206, 218, 220, 232, 279, 283, 295, 301, 347, 350, 392, 411, 443, 457, 471, 548, 579, 588, 620, 713, 755], "ζ = 1": [-123, 75, 75, 128, 131, 140, 141, 146, 181, 201, 210, 214, 238, 286, 288, 299, 321, 353, 359, 401, 426, 436, 456, 487, 576, 583, 591, 641, 675, 750]}, "(0, ζ, 0)": {"ζ = 0": [0, 0, 0, 98, 123, 147, 178, 186, 202, 205, 225, 225, 232, 254, 264, 278, 307, 327, 361, 377, 410, 420, 446, 466, 536, 558, 585, 622, 702, 757], "ζ = 1/2*": [29, 59, 111, 115, 129, 157, 165, 170, 205, 217, 220, 243, 258, 261, 275, 285, 310, 326, 340, 400, 405, 437, 440, 469, 545, 557, 573, 632, 697, 758], "ζ = 1": [-123, 75, 75, 128, 131, 140, 141, 146, 181, 201, 210, 214, 238, 286, 288, 299, 321, 353, 359, 401, 426, 436, 456, 487, 576, 583, 591, 641, 675, 750]}, "(0, 0, ζ)": {"ζ = 0": [0, 0, 0, 72, 98, 123, 182, 202, 205, 213, 222, 225, 233, 252, 274, 281, 307, 331, 333, 363, 420, 446, 455, 466, 536, 579, 585, 599, 708, 757], "ζ = 1/4*": [-19, 70, 94, 101, 122, 148, 159, 168, 191, 197, 211, 232, 235, 260, 267, 283, 305, 333, 339, 372, 412, 438, 454, 487, 541, 556, 599, 601, 705, 759], "ζ = 1/2": [-29, 96, 102, 116, 116, 138, 167, 168, 199, 199, 215, 234, 235, 251, 261, 262, 308, 342, 348, 372, 398, 433, 455, 501, 542, 550, 599, 607, 704, 758]}}, "density_of_states": {"bin_width_cm-1": 40, "percent_of_modes": [1, 3, 8, 9, 9, 9, 9, 7, 5, 5, 5, 6, 1, 4, 6, 3, 0, 3, 3, 0], "percent_imaginary": 1.2}, "mean_frequency_cm-1": null, "zero_point_energy_meV_per_atom": null, "vibrational_entropy_J_per_K_mol_atoms": null, "isochoric_heat_capacity_J_per_K_mol_atoms": null}, "structure": {"cell": {"a": 9.428, "b": 5.53, "c": 5.549, "beta": 125.66}, "sites": [["Ca", "4i", 0.2503, 0, 0.7317], ["Fe", "2a", 0, 0, 0], ["Mo", "2d", 0, 0.5, 0.5], ["O", "4i", 0.2596, 0, 0.1582], ["O", "8j", 0.056, 0.2589, 0.3207]], "relaxed_in": "r²SCAN+U (U = 2.5 eV on Fe and 2.7 eV on Mo)", "starting_structure": "a calculated one from the Alexandria database"}, "ground_state": {"method": "r²SCAN+U", "program": "our DFT code", "energy_above_hull_meV_per_atom": 42, "magnetic_order": "antiferromagnetic"}, "notes_on_the_results": {"notes": ["For the interpolation, each force constant, apart from the dipoles' part, which is summed by Ewald's method, is shared among its pair's periodic images, with weights that fall as the seventh power of their distance, and the shares are then adjusted to meet Born and Huang's conditions of rotational invariance and zero stress. That leaves the modes at the superlattice's own wavevectors as they were calculated.", "There are imaginary modes at 3 of the 6 wavevectors that were calculated. The lowest calculated mode is 123i cm⁻¹ at the zone-boundary point q = (1, 0, 0). It has 57% of its kinetic energy on O and 43% on Ca. O moves furthest. So the crystal would distort at 0 K, unless zero-point motion prevents it. Heat can make such a structure stable, which harmonic phonons can't show.", "The optical frequencies at Γ are without the shift of the longitudinal modes, which takes none above the highest.", "The sums over the modes don't count as values, since they need every mode to be real. With every imaginary mode, which is 1.2% of all, taken as a real one of the same size, the sums over the zone give a mean frequency of 326 cm⁻¹, a zero-point energy of 60.6 meV per atom, and at 298 K an entropy of 21.5 and a heat capacity of 19.8 J/(K·mol of atoms). The lowest gap in the spectrum runs from 501 to 523 cm⁻¹.", "The forces are those of its calculated antiferromagnetic order at 0 K.", "The dispersion's lines are in the reciprocal axes of the conventional cell, and run from Γ up to the wave that doubles the primitive cell. A point with * is interpolated, which is least sure for the lowest branches, and can make a real mode imaginary, or an imaginary one real. At ζ = 0 the longitudinal modes have their shift for that direction.", "The remaining notes are on the crystal's structure and ground state.", "Another structure of this formula, a measured one (COD 4002219) in space group P2_1/c, lies 37 meV per atom below the crystal."]}, "run_times": {"this_property": ["Our DFT code, r²SCAN+U single point, 85 runs (spin-polarised): from 25 s (20 atoms, 256 k-points) to 15 min (40 atoms, 128 k-points) on 16 vCPUs, summing to 7.4 h.", "Our DFT code, PBEsol+U single point, 4 runs (20 atoms, spin-polarised): from 9 s (24 k-points, light settings) to 29 s (42 k-points) on 4 vCPUs (Intel Xeon), summing to 76 s.", "Our DFT code, PBEsol+U single point, 2 runs (20 atoms, spin-polarised): 14 s (196 k-points) and 31 s (192 k-points) on 16 vCPUs.", "Our DFT code, PBEsol+U search for the lowest filling of the orbitals, 2 runs (20 atoms, 15 k-points, spin-polarised, light settings): 8 to 60 s each on 4 vCPUs (Intel Xeon).", "Our DFT code, PBEsol+U relaxation (20 atoms, 81 k-points, spin-polarised, 6 steps): 26 s on 16 vCPUs (Intel Xeon).", "Our DFT code, PBEsol+U single point with band energies, 3 runs (20 atoms, 196 k-points, spin-polarised): from 17 s (bands at 15 k-points) to 47 s (bands at 162 k-points) on 16 vCPUs, summing to 87 s.", "Our DFT code, PBEsol+U DFPT permittivity and Born charges with their ground state (20 atoms, 108 k-points, further k-points of its own for the field's response, spin-polarised): 2.9 min on 16 vCPUs (AMD EPYC).", "phonopy, phonon spectrum and thermal properties from given force constants (10 atoms): 4 s on 4 vCPUs (AMD EPYC).", "phonopy, phonon spectrum and thermal properties from given force constants (10 atoms): 35 s on 1 vCPU (Intel Xeon).", "phonopy, phonon density of states from given force constants (10 atoms): 15 s on 1 vCPU (Intel Xeon).", "phonopy, phonon dispersion from given force constants (10 atoms): 1 s on 1 vCPU (Intel Xeon).", "Together these used 121 vCPU-hours."]}}